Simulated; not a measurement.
{"formula": "Sc4NiRh2Ga", "space_group": "R-3m", "property": "Bader charges", "method": {"name": "r²SCAN, with Bader's analysis of the density", "program": "our DFT code", "known_error": "In our tests on over 100 crystals, our DFT code's and VASP's mean charges of an element differed by 0.01 e in the median, and by about 0.3 e at most, in perchlorates, where our DFT code's match a calculation with all the electrons."}, "notes": ["A Bader charge is not an oxidation state: in a salt it's usually smaller, and in an alloy it also counts how the atoms share the space.", "Our own script averages the atoms' charges, and gives any maximum of the density on a bond between two like atoms of a non-metal or metalloid to those atoms.", "Electrons between the atoms, as in an electride, count as an atom's unless the density has a maximum there."], "structure": {"cell": {"a": 4.568, "c": 22.493}, "sites": [["Sc", "6c", 0, 0, 0.1209], ["Sc", "6c", 0, 0, 0.3718], ["Ni", "3a", 0, 0, 0], ["Rh", "6c", 0, 0, 0.2504], ["Ga", "3b", 0, 0, 0.5]], "relaxed_in": "r²SCAN", "starting_structure": "a calculated one from the Alexandria database"}, "values": {"mean_charges_e": {"Sc": 1.53, "Ni": -1.26, "Rh": -1.9, "Ga": -1.09}, "mean_basin_volumes_Å3": {"Sc": 10.7, "Ni": 19.6, "Rh": 25.6, "Ga": 21.8}}, "ground_state": {"method": "r²SCAN", "program": "our DFT code", "energy_above_hull_meV_per_atom": 57, "magnetic_order": "none"}, "run_times": {"this_property": ["Our DFT code, r²SCAN single point with Bader charges (8 atoms, 864 k-points): 22 s on 4 vCPUs (AMD EPYC)."]}}